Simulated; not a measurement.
{"formula": "SmAuAs2", "space_group": "Pnma", "property": "optical response and colour of a metal", "method": {"name": "r²SCAN", "program": "our DFT code", "known_error": "In our tests on 21 metals, its reflectance near 633 nm missed the measured one by 4 percentage points in the median, but by 19 to 28 in copper, TiN and AuAl₂, and in an earlier test by 38 in VN."}, "notes": ["The spectrum is that of independent particles, without local fields or spin–orbit coupling. The free electrons' damping isn't calculated, but taken as 0.1 eV. The transitions between bands are smeared by 0.1 eV, and their lifetimes, which would smooth peaks and dips, are left out.", "A reflectance is a flat surface's at normal incidence, and the colour is that of its mirror reflection in daylight. They and ε are means over polarisations. The film is free-standing and has that mean ε, and the sunlight is AM1.5G. The sphere is far smaller than the wavelength, and a value for a range is a mean over photon energy.", "r²SCAN puts the filled d bands of Au too high, so any transitions from them begin too low, in a true metal by some tenths of an eV. The 4f electrons of Sm are held in the core, so every transition from or to them is missing.", "The lowest plasmon is taken as the first energy at which ε₁ rises through zero with an ε₂ under 2, or under 5 if that zero is sharp. The strongest peak of energy loss can lie far higher. Over 8 eV ε₁ often grazes zero, so the plasmon can be many eV wide, and another zero could have counted. Its energy hasn't been tested against measurement.", "The remaining notes are on the crystal's structure and ground state.", "Sm is calculated as trivalent, with its 4f electrons held in the core, so their moment and levels are left out. Its PAW file is pslibrary's, regenerated with an added f projector that was set by agreement with VASP.", "The ground state's values with spin–orbit coupling are our DFT code's without it, plus the changes that VASP finds in r²SCAN, since our DFT code can't add it with our PAW files that hold 4f electrons in the core."], "values": {"unscreened_plasma_energy_of_free_electrons_eV": 2.36, "least_unscreened_plasma_energy_over_polarisations_eV": 1.07, "polarisation_of_plasmon_and_onset": "along b", "lowest_plasmon_eV": 14.8, "interband_onset_eV": null, "reflectance_percent": {"450 nm": 50, "550 nm": 52, "633 nm": 49, "650 nm": 49}, "permittivity_at_633_nm": {"ε1": 12, "ε2": 20}, "interband_ε2": {"0.5 eV": 18, "0.75 eV": 18, "1 eV": 14, "1.25 eV": 19, "1.5 eV": 19, "2 eV": 20, "3 eV": 17, "5 eV": 9.0}, "colour_CIELAB": {"L*": 77, "a*": -2, "b*": 1, "C*": 2}, "sunlight_absorbed_by_an_opaque_piece_percent": 50, "daylight_through_a_10_nm_film_percent": 20, "width_of_hyperbolic_range_eV": 0.02, "absorption_of_a_small_sphere_in_water_um2_per_um3": {"400 to 700 nm": 11, "700 to 1350 nm": 3.4}, "mean_interband_ε2_from_800_to_2500_nm": 18}, "structure": {"cell": {"a": 20.801, "b": 4.009, "c": 4.1}, "sites": [["Sm", "4c", 0.1164, 0.25, 0.225], ["Au", "4c", 0.2443, 0.25, 0.6618], ["As", "4c", 0.0023, 0.25, 0.6979], ["As", "4c", 0.3427, 0.25, 0.2327]], "relaxed_in": "r²SCAN", "starting_structure": "a calculated one from the Materials Project"}, "ground_state": {"method": "r²SCAN", "program": "our DFT code", "energy_above_hull_meV_per_atom": 56, "magnetic_order_without_4f_moments": "none"}, "notes_on_the_results": {"notes": ["The free electrons' plasma energy is 2.36 eV (1.1 along a, 3.3 along b and 2.2 along c). The plasmon is given for light polarised along b, where the crystal conducts best. That polarisation's ε₁ first rises through zero at 0.48 eV, but with an ε₂ of 37 that is too damped to count as a plasmon. The lowest zero that is sharp, or has little loss, is the plasmon at 14.80 eV.", "Up to 8 eV, the mean ε₂ of the transitions between bands has local peaks of 20 at 0.6 eV and 23 at 2.2 eV. For light polarised along b, the ε₂ of the transitions between bands is already over 1 at 0.3 eV, the lowest energy that is looked at, so no onset is given. A clear window, in which it stays under 1 just above the plasmon, is looked for only where the plasmon lies under 5 eV.", "At 633 nm, depending on the polarisation, it reflects 49% along a, 51% along b and 47% along c, a contrast of 4 points.", "The absorption of a small sphere of it in water has no strong, clear peak between 0.5 and 5 eV, but rises to 56 μm² per μm³ by 5 eV. The sphere's plasmon needs ε₁ near −3.5 and a small ε₂.", "From 4.28 eV to 4.96 eV, ε₁ is negative for one polarisation and positive for another, and that is the widest of several such stretches. But to count as hyperbolic it has to be larger in size than ε₂ in both, and no such range is 0.05 eV wide. Within that stretch it comes nearest at 4.76 eV, where ε is 0.70 + 9.3i along a, −2.8 + 8.8i along b and −2.5 + 10i along c."]}, "run_times": {"this_property": ["Our DFT code, r²SCAN single point with independent-particle optics (16 atoms, 216 k-points, 108-point k-mesh for the optics, 239 bands, k·p interpolation between the k-points): 83 s on 16 vCPUs (AMD EPYC)."]}}